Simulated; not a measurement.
{"material": "amorphous SiO₂/largely crystalline HfO₂ with an oxide layer of 75% B and 25% Li", "family": "dipole layers between amorphous silica and largely crystalline hafnia", "design": {"dopant": "Li", "codopant": "B", "share": 75}, "added_cations_1e14_per_cm2": {"B": 5.44, "Li": 1.81}, "method": "Learned potentials made this structure. NEP89 quenched the two films, and PET-MAD relaxed them, and then, with every mass set to 25 u, melted the middle of the stack at 5000 K, held it at 3200 K for 4.5 ps, cooled it to 1400 K in 9 ps and then to 100 K, and relaxed it. r²SCAN at 500 eV (PAW, Γ point, dipole correction) then relaxed it for up to 12 steps, towards 0.12 eV/Å. Atoms tagged 0 stayed where the potentials put them, and those tagged 2 moved as one body. The undoped stacks' and crystalline oxides' values were calculated beforehand in the DFT code, with the same PAW files. A threshold shift is the vacuum step of a blank, which is the same stack with a layer of HfO₂, less this stack's.", "check_against_measurements": "This method missed its check: for six elements, differences between mean shifts were 0.32 V off, where 0.25 was allowed and predicting no change gives 0.44. That supports a large change's direction, and not its size. The other quantities are unchecked. No measured shift was compared for B. No measured shift was compared for Li.", "limits": "There is no silicon channel, gate metal or fixed charge, and the layer was put at the interface by hand. The potentials have no explicit long-range electrostatics. PET-MAD's energies favour large dipoles more than r²SCAN's do, so it probably exaggerates differences between layers. The slab's free faces can set its gap. The melt's height is fixed by an assumed volume for each oxide, which the added thickness mostly repeats.", "note": "This is one small glass. Its step scatters from glass to glass by 0.6 to 1.2 V, depending on the layer, so only the mean of many is a prediction. A state's shares are as the DFT code divides it among the atoms, and another division would give other shares.", "zero_of_the_shifts": "The blank only adds HfO₂ to HfO₂, which should shift nothing, yet its vacuum step lies 0.26 ± 0.05 V from that of the stack with no layer, for an unknown cause. So the zero of these shifts is unsure by about that much, and those from the blank were mostly more negative than the measured ones.", "threshold_shift_of_all_cells_V": {"mean": -0.619, "standard_error": 0.096, "cells": 128, "mean_from_the_stack_with_no_layer": -0.355}, "r2SCAN": {"vacuum_step_hafnia_less_silica_eV": -1.56, "slab_gap_eV": 4.503, "highest_filled_state_shares": {"O": 0.94, "Si": 0.01, "Hf": 0.03, "B": 0.03, "Li": 0.0}, "lowest_empty_state_shares": {"O": 0.4, "Si": 0.0, "Hf": 0.6, "B": 0.0, "Li": 0.0}, "threshold_shift_V": 0.171, "largest_force_left_eV_per_angstrom": 0.088, "dopants": {"B": {"effective_coordination_number": 2.97, "oxygen_bond_angstrom": 1.365, "share_of_its_oxygens_on_Si": 0.59, "share_of_its_oxygens_on_Hf": 0.35}, "Li": {"effective_coordination_number": 3.16, "oxygen_bond_angstrom": 1.973, "share_of_its_oxygens_on_Si": 1.0, "share_of_its_oxygens_on_Hf": 0.17}}, "Si_O_Si_bridges": 42, "oxygens_on_one_Si": 13, "O_O_bonds": 0}, "structure_from_the_learned_potentials": {"cell_angstrom": [10.5, 10.5, 28.0], "elements": "O O O Si O O Si Si O O O O O O Si O O Si Si O O O Si O O Si Si Si Si O O O Si Si O O O O O O O O O Si O Si O O O O O O Si Si Si O Si O Si O Si O O Si O Si Si O O O O O O O Hf O O O Hf O O O Hf O O O O Hf Hf Hf O Hf Hf Hf O Hf Hf O Hf O Hf Hf O O O Hf Hf O O O O O Hf O O O Hf O O O Hf Hf O Hf O Hf Hf O O O O O O O O O Hf O O O O O O O O B O B O B O O B O B B Li O O O O Li", "tags": "001010111011001110000110000011110101011110001100110011000111111100001100212122211211121222112121112111212212211112122212222121111112221122221212111111111111111111", "positions_angstrom": [[1.993, 1.491, 8.714], [4.124, 2.274, 7.317], [2.729, 7.488, 11.347], [9.264, 4.665, 5.793], [0.55, 0.44, 14.567], [5.684, 2.677, 5.286], [4.569, 10.243, 9.415], [6.453, 6.064, 14.735], [8.448, 9.188, 10.106], [8.797, 4.752, 7.347], [7.032, 8.138, 12.124], [1.511, 5.911, 9.62], [2.145, 7.383, 7.777], [10.11, 0.345, 8.469], [5.772, 5.049, 10.143], [2.913, 4.978, 11.726], [3.432, 3.51, 9.569], [0.971, 0.713, 7.706], [4.201, 2.12, 5.711], [4.209, 0.537, 5.349], [8.827, 8.846, 5.802], [7.049, 5.68, 13.303], [8.653, 10.41, 9.036], [0.707, 1.694, 6.424], [6.186, 9.282, 5.782], [2.077, 8.446, 6.544], [9.853, 7.606, 6.112], [4.667, 9.713, 6.17], [4.183, 2.681, 10.767], [4.414, 5.96, 9.894], [9.103, 4.529, 11.959], [6.494, 4.57, 8.766], [0.854, 7.152, 8.742], [9.543, 3.29, 11.044], [7.365, 2.613, 7.416], [5.457, 3.687, 11.029], [4.688, 10.034, 7.758], [1.528, 9.691, 12.172], [1.756, 3.447, 13.776], [0.819, 8.402, 9.841], [3.099, 2.573, 11.964], [10.065, 7.369, 7.738], [2.804, 2.816, 5.138], [7.881, 3.848, 8.334], [4.651, 1.27, 10.049], [7.097, 9.337, 11.059], [1.689, 9.894, 7.149], [1.978, 3.761, 7.415], [0.67, 3.188, 11.153], [6.934, 5.969, 10.777], [3.549, 8.567, 5.869], [7.71, 10.076, 7.806], [2.034, 8.89, 10.836], [2.908, 6.053, 10.534], [2.926, 2.761, 8.284], [8.186, 3.61, 5.12], [1.425, 3.113, 6.03], [5.778, 9.409, 10.112], [1.664, 10.029, 13.8], [3.145, 9.664, 9.954], [7.595, 6.608, 12.101], [7.975, 1.142, 9.839], [7.296, 0.229, 11.911], [1.791, 3.862, 12.167], [9.304, 6.249, 5.376], [7.235, 2.443, 5.794], [7.643, 9.903, 6.195], [7.726, 0.898, 5.503], [8.918, 3.532, 9.559], [6.069, 8.87, 15.849], [0.268, 4.088, 5.459], [0.856, 7.983, 5.561], [8.285, 4.764, 22.828], [9.778, 7.9, 15.451], [1.741, 3.011, 22.452], [9.289, 10.488, 17.024], [8.283, 1.265, 22.824], [0.27, 10.012, 21.067], [9.656, 8.262, 21.353], [6.587, 2.671, 17.696], [0.19, 4.747, 15.128], [0.268, 3.014, 21.065], [5.43, 8.5, 17.675], [9.507, 8.283, 19.25], [1.811, 6.266, 16.783], [2.993, 10.019, 20.869], [4.117, 8.31, 19.273], [1.742, 10.012, 22.454], [1.742, 6.511, 22.448], [6.993, 6.512, 22.456], [8.853, 2.03, 11.813], [2.832, 2.921, 18.788], [4.408, 8.264, 21.35], [2.606, 10.001, 18.67], [3.036, 8.264, 22.82], [8.361, 9.938, 18.653], [8.434, 6.531, 18.833], [7.174, 7.999, 18.432], [6.989, 3.012, 22.453], [4.008, 9.979, 17.268], [8.297, 3.081, 18.698], [0.315, 4.631, 17.172], [0.593, 1.263, 22.88], [7.705, 6.666, 15.596], [3.036, 4.762, 22.818], [9.656, 1.262, 21.353], [0.335, 1.09, 16.514], [5.845, 8.266, 22.88], [5.518, 3.011, 21.062], [6.468, 10.407, 18.131], [9.037, 1.28, 19.302], [1.566, 1.398, 18.388], [5.187, 1.221, 17.246], [2.994, 6.514, 20.864], [5.838, 4.839, 15.559], [5.52, 6.514, 21.066], [4.403, 1.262, 21.352], [0.595, 4.765, 22.878], [9.564, 4.74, 19.18], [8.244, 10.013, 20.869], [6.991, 10.012, 22.452], [9.654, 4.763, 21.353], [8.286, 8.262, 22.826], [5.448, 4.564, 17.486], [0.595, 8.26, 22.879], [2.92, 6.458, 18.611], [1.063, 8.078, 16.321], [9.228, 6.785, 12.245], [3.019, 0.453, 14.038], [4.122, 1.258, 19.172], [7.108, 5.012, 18.509], [8.242, 6.512, 20.87], [0.27, 6.512, 21.058], [5.844, 4.762, 22.877], [4.064, 3.017, 17.189], [1.722, 4.611, 18.646], [4.407, 4.762, 21.348], [5.842, 1.262, 22.879], [2.989, 3.008, 20.865], [3.035, 1.264, 22.828], [4.21, 4.702, 19.213], [8.24, 3.016, 20.868], [1.748, 8.138, 18.453], [5.522, 10.013, 21.06], [0.728, 5.426, 12.507], [4.305, 0.133, 14.45], [5.335, 7.197, 14.387], [8.967, 6.958, 15.928], [1.396, 3.005, 16.062], [5.435, 8.518, 14.72], [9.488, 6.267, 17.07], [9.64, 2.929, 17.228], [8.015, 1.159, 11.222], [1.46, 9.972, 16.882], [1.069, 3.757, 14.918], [9.918, 5.586, 12.273], [3.281, 2.336, 14.155], [1.834, 8.535, 14.501], [4.612, 6.56, 17.428], [4.935, 1.054, 15.229], [4.764, 9.442, 13.968], [1.828, 6.932, 13.113]]}, "structure_after_r2SCAN": {"cell_angstrom": [10.5, 10.5, 28.0], "elements": "O O O Si O O Si Si O O O O O O Si O O Si Si O O O Si O O Si Si Si Si O O O Si Si O O O O O O O O O Si O Si O O O O O O Si Si Si O Si O Si O Si O O Si O Si Si O O O O O O O Hf O O O Hf O O O Hf O O O O Hf Hf Hf O Hf Hf Hf O Hf Hf O Hf O Hf Hf O O O Hf Hf O O O O O Hf O O O Hf O O O Hf Hf O Hf O Hf Hf O O O O O O O O O Hf O O O O O O O O B O B O B O O B O B B Li O O O O Li", "tags": "001010111011001110000110000011110101011110001100110011000111111100001100212122211211121222112121112111212212211112122212222121111112221122221212111111111111111111", "positions_angstrom": [[1.993, 1.491, 8.714], [4.124, 2.274, 7.317], [2.718, 7.488, 11.308], [9.264, 4.665, 5.793], [0.157, 0.241, 14.385], [5.684, 2.677, 5.286], [4.564, 10.242, 9.41], [6.054, 5.841, 14.487], [8.433, 9.157, 10.1], [8.797, 4.752, 7.347], [6.989, 8.096, 12.116], [1.501, 5.903, 9.613], [2.145, 7.383, 7.777], [10.11, 0.345, 8.469], [5.776, 5.051, 10.1], [2.882, 4.992, 11.737], [3.426, 3.512, 9.571], [0.971, 0.713, 7.706], [4.201, 2.12, 5.711], [4.209, 0.537, 5.349], [8.827, 8.846, 5.802], [6.889, 5.557, 13.153], [8.656, 10.388, 9.036], [0.707, 1.694, 6.424], [6.186, 9.282, 5.782], [2.077, 8.446, 6.544], [9.853, 7.606, 6.112], [4.667, 9.713, 6.17], [4.195, 2.684, 10.756], [4.406, 5.95, 9.884], [9.087, 4.469, 11.979], [6.476, 4.564, 8.721], [0.854, 7.152, 8.742], [9.535, 3.257, 11.037], [7.365, 2.613, 7.416], [5.467, 3.698, 11.0], [4.688, 10.034, 7.758], [1.375, 9.652, 12.071], [1.633, 3.34, 13.72], [0.797, 8.401, 9.806], [3.112, 2.579, 11.954], [10.065, 7.369, 7.738], [2.804, 2.816, 5.138], [7.881, 3.848, 8.334], [4.655, 1.27, 10.042], [7.083, 9.304, 11.056], [1.689, 9.894, 7.149], [1.978, 3.761, 7.415], [0.665, 3.201, 11.098], [6.966, 5.982, 10.676], [3.549, 8.567, 5.869], [7.71, 10.076, 7.806], [2.01, 8.879, 10.79], [2.9, 6.044, 10.517], [2.926, 2.761, 8.284], [8.186, 3.61, 5.12], [1.425, 3.113, 6.03], [5.758, 9.4, 10.121], [1.339, 9.871, 13.701], [3.131, 9.673, 9.946], [7.536, 6.563, 12.066], [7.975, 1.11, 9.849], [7.31, 0.184, 11.92], [1.73, 3.89, 12.152], [9.304, 6.249, 5.376], [7.235, 2.443, 5.794], [7.643, 9.903, 6.195], [7.726, 0.898, 5.503], [8.888, 3.519, 9.57], [5.488, 8.502, 15.582], [0.268, 4.088, 5.459], [0.856, 7.983, 5.561], [7.763, 4.461, 22.564], [9.297, 7.658, 15.239], [1.219, 2.708, 22.188], [8.776, 10.217, 16.767], [7.761, 0.962, 22.56], [-0.252, 9.709, 20.803], [9.134, 7.958, 21.09], [6.118, 2.39, 17.431], [-0.225, 4.422, 14.893], [-0.254, 2.71, 20.801], [4.928, 8.219, 17.427], [9.011, 7.98, 18.983], [1.346, 5.982, 16.533], [2.47, 9.716, 20.605], [3.616, 8.009, 19.009], [1.22, 9.709, 22.191], [1.22, 6.208, 22.184], [6.47, 6.209, 22.192], [8.886, 1.978, 11.808], [2.353, 2.644, 18.504], [3.886, 7.961, 21.087], [2.111, 9.725, 18.416], [2.514, 7.961, 22.557], [7.87, 9.635, 18.391], [7.918, 6.239, 18.569], [6.672, 7.711, 18.182], [6.467, 2.708, 22.189], [3.505, 9.712, 17.002], [7.805, 2.787, 18.442], [-0.177, 4.351, 16.948], [0.071, 0.96, 22.617], [7.182, 6.486, 15.485], [2.514, 4.458, 22.555], [9.134, 0.959, 21.089], [-0.164, 0.841, 16.32], [5.323, 7.963, 22.617], [4.996, 2.708, 20.799], [5.973, 10.098, 17.886], [8.543, 0.983, 19.04], [1.066, 1.123, 18.172], [4.737, 0.939, 17.013], [2.472, 6.211, 20.601], [5.417, 4.59, 15.259], [4.998, 6.211, 20.802], [3.881, 0.958, 21.089], [0.073, 4.462, 22.614], [9.059, 4.445, 18.921], [7.722, 9.709, 20.606], [6.469, 9.709, 22.189], [9.132, 4.46, 21.09], [7.764, 7.959, 22.562], [4.97, 4.281, 17.186], [0.073, 7.956, 22.615], [2.437, 6.161, 18.349], [0.59, 7.802, 16.1], [9.159, 6.718, 12.297], [2.672, 0.291, 14.054], [3.623, 0.974, 18.917], [6.607, 4.718, 18.24], [7.72, 6.209, 20.606], [-0.252, 6.208, 20.795], [5.322, 4.459, 22.614], [3.607, 2.725, 16.905], [1.229, 4.333, 18.422], [3.885, 4.459, 21.085], [5.32, 0.958, 22.615], [2.467, 2.705, 20.602], [2.513, 0.961, 22.565], [3.73, 4.391, 18.939], [7.718, 2.713, 20.605], [1.265, 7.838, 18.203], [5.0, 9.71, 20.796], [0.701, 5.408, 12.508], [3.976, -0.12, 14.27], [4.9, 6.904, 13.992], [8.482, 6.73, 15.733], [0.98, 2.749, 15.933], [4.942, 8.216, 14.392], [9.022, 5.987, 16.826], [9.143, 2.651, 16.972], [8.031, 1.111, 11.231], [0.917, 9.69, 16.698], [0.764, 3.521, 14.774], [9.873, 5.537, 12.307], [3.114, 2.144, 13.827], [1.474, 8.35, 14.354], [4.125, 6.257, 17.166], [4.74, 0.719, 15.007], [4.326, 9.196, 13.659], [1.938, 6.838, 13.058]]}, "run_times": ["melt and quench of 2 cells with the learned potential PET-MAD, 64 runs (162 atoms): 2,270 to 5,914 s each on 4 vCPUs (AMD EPYC, Intel Xeon).", "r²SCAN relaxation, 128 runs (162 atoms): 100 to 643 s each on 16 vCPUs (AMD EPYC, Intel Xeon).", "HSE06 single point, 4 runs (162 atoms): 391 to 588 s each on 16 vCPUs (AMD EPYC)."]}